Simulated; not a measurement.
{"material": "amorphous SiO₂/largely crystalline HfO₂ with an oxide layer of 75% Ta and 25% Be", "family": "dipole layers between amorphous silica and largely crystalline hafnia", "design": {"dopant": "Ta", "codopant": "Be", "share": 25}, "added_cations_1e14_per_cm2": {"Be": 1.81, "Ta": 5.44}, "method": "Learned potentials made this structure. NEP89 quenched the two films, and PET-MAD relaxed them, and then, with every mass set to 25 u, melted the middle of the stack at 5000 K, held it at 3200 K for 4.5 ps, cooled it to 1400 K in 9 ps and then to 100 K, and relaxed it. r²SCAN at 500 eV (PAW, Γ point, dipole correction) then relaxed it for up to 12 steps, towards 0.12 eV/Å. Atoms tagged 0 stayed where the potentials put them, and those tagged 2 moved as one body. The undoped stacks' and crystalline oxides' values were calculated beforehand in the DFT code, with the same PAW files. A threshold shift is the vacuum step of a blank, which is the same stack with a layer of HfO₂, less this stack's.", "check_against_measurements": "This method missed its check: for six elements, differences between mean shifts were 0.32 V off, where 0.25 was allowed and predicting no change gives 0.44. That supports a large change's direction, and not its size. The other quantities are unchecked. No measured shift was compared for Be.", "limits": "There is no silicon channel, gate metal or fixed charge, and the layer was put at the interface by hand. The potentials have no explicit long-range electrostatics. PET-MAD's energies favour large dipoles more than r²SCAN's do, so it probably exaggerates differences between layers. The slab's free faces can set its gap. The melt's height is fixed by an assumed volume for each oxide, which the added thickness mostly repeats.", "note": "This is one small glass. Its step scatters from glass to glass by 0.6 to 1.2 V, depending on the layer, so only the mean of many is a prediction. A state's shares are as the DFT code divides it among the atoms, and another division would give other shares.", "zero_of_the_shifts": "The blank only adds HfO₂ to HfO₂, which should shift nothing, yet its vacuum step lies 0.26 ± 0.05 V from that of the stack with no layer, for an unknown cause. So the zero of these shifts is unsure by about that much, and those from the blank were mostly more negative than the measured ones. This layer's mean shift is negative from the blank and positive from the stack with no layer, so the calculation doesn't show which way it moves a threshold.", "threshold_shift_of_all_cells_V": {"mean": -0.051, "standard_error": 0.069, "cells": 128, "mean_from_the_stack_with_no_layer": 0.214}, "r2SCAN": {"vacuum_step_hafnia_less_silica_eV": -0.673, "slab_gap_eV": 3.35, "highest_filled_state_shares": {"O": 0.95, "Si": 0.0, "Hf": 0.05, "Ta": 0.0, "Be": 0.0}, "lowest_empty_state_shares": {"O": 0.35, "Si": 0.0, "Hf": 0.06, "Ta": 0.59, "Be": 0.0}, "threshold_shift_V": -1.002, "largest_force_left_eV_per_angstrom": 0.116, "dopants": {"Be": {"effective_coordination_number": 2.41, "oxygen_bond_angstrom": 1.49, "share_of_its_oxygens_on_Si": 0.8, "share_of_its_oxygens_on_Hf": 0.0}, "Ta": {"effective_coordination_number": 4.93, "oxygen_bond_angstrom": 1.934, "share_of_its_oxygens_on_Si": 0.21, "share_of_its_oxygens_on_Hf": 0.54}}, "Si_O_Si_bridges": 43, "oxygens_on_one_Si": 10, "O_O_bonds": 0}, "structure_from_the_learned_potentials": {"cell_angstrom": [10.5, 10.5, 30.0], "elements": "O O O Si O O O Si Si Si O O O O Si O O O O O O O O O O Si Si O O O Si Si O Si O O Si O O O Si Si Si O Si O O Si O O O O O O O O Si O Si O O Si Si O Si O Si Si O Si O O O Hf O O Hf O O Hf O O O Hf O O Hf Hf Hf O O Hf Hf O O O Hf Hf O O O O O O O Hf O Hf Hf Hf O O O O O O O Hf O O Hf O O Hf O Hf O O O Hf Hf O Hf O O O O O O O O Hf Hf O Ta Ta O O O O Ta O Ta O O O O O Be O Be O O Ta Ta O O O O", "tags": "1001110110101101100000101001101011100010000010100111001000101100001101112212211111121222211122112122221221111212122211112211211111112121122221211111111111111111111111111", "positions_angstrom": [[7.962, 9.138, 12.403], [8.244, 7.063, 5.48], [1.873, 1.411, 7.299], [2.69, 5.034, 11.572], [3.768, 4.75, 15.284], [2.31, 6.191, 10.491], [1.326, 9.439, 7.569], [7.626, 6.166, 11.178], [9.818, 2.494, 9.962], [7.905, 9.722, 8.776], [7.034, 2.251, 12.681], [9.821, 8.393, 6.758], [6.45, 7.231, 11.501], [8.369, 2.136, 10.625], [4.308, 3.884, 6.689], [0.418, 1.439, 10.731], [5.943, 3.081, 10.26], [9.495, 9.501, 9.105], [7.973, 9.884, 5.565], [5.726, 4.216, 5.965], [7.394, 2.097, 5.833], [3.8, 10.243, 7.794], [4.123, 10.02, 18.155], [7.485, 3.846, 7.882], [7.454, 5.948, 9.584], [7.238, 3.66, 6.269], [0.405, 1.994, 7.049], [1.4, 4.219, 12.123], [7.512, 4.64, 11.756], [1.698, 5.361, 8.036], [4.593, 5.198, 13.953], [2.68, 9.256, 8.416], [3.594, 3.964, 10.787], [1.043, 10.419, 11.081], [9.774, 2.833, 13.013], [7.784, 0.582, 7.895], [1.443, 4.853, 6.505], [3.001, 4.612, 5.994], [4.216, 6.888, 16.877], [8.394, 4.509, 5.49], [8.338, 4.94, 8.74], [3.43, 1.327, 7.689], [1.965, 6.646, 8.975], [0.536, 7.417, 9.032], [6.61, 8.864, 11.514], [4.382, 4.26, 8.293], [9.459, 4.143, 9.723], [0.031, 8.687, 8.161], [7.431, 8.528, 7.737], [2.16, 9.859, 9.958], [1.678, 10.289, 12.627], [5.231, 9.433, 12.051], [0.649, 3.451, 6.412], [0.347, 5.81, 5.702], [6.967, 9.577, 10.072], [4.195, 2.248, 6.602], [9.213, 5.822, 6.017], [9.158, 5.789, 7.644], [5.486, 2.237, 13.45], [9.852, 1.128, 6.169], [5.677, 6.276, 14.46], [0.686, 3.498, 13.405], [8.248, 0.815, 6.341], [3.086, 7.684, 8.356], [8.273, 8.459, 6.322], [10.147, 2.132, 8.444], [9.39, 8.396, 12.146], [4.454, 3.31, 9.626], [3.798, 1.894, 9.161], [7.209, 3.112, 11.248], [10.34, 9.345, 11.264], [5.263, 3.825, 13.446], [9.143, 1.067, 22.244], [5.22, 9.903, 22.945], [7.342, 7.199, 17.699], [3.946, 2.761, 24.142], [5.419, 6.224, 22.632], [5.225, 9.145, 16.07], [9.464, 7.971, 21.816], [0.952, 6.433, 19.047], [2.527, 5.035, 18.938], [9.795, 7.572, 18.536], [9.902, 5.858, 20.46], [2.839, 7.786, 23.889], [2.378, 7.938, 18.49], [1.051, 4.437, 22.449], [5.313, 2.691, 22.602], [7.773, 1.024, 23.78], [0.382, 6.433, 22.432], [10.201, 10.336, 20.181], [2.982, 2.268, 19.854], [8.326, 0.032, 19.266], [2.599, 4.44, 23.751], [3.4, 9.741, 24.337], [8.926, 3.841, 21.947], [7.186, 6.812, 21.576], [10.481, 2.635, 22.709], [3.476, 8.189, 20.279], [6.018, 8.172, 23.434], [6.868, 6.011, 24.129], [3.805, 4.344, 22.106], [6.334, 4.409, 22.225], [4.458, 1.509, 12.466], [8.733, 9.545, 23.742], [1.145, 8.382, 22.979], [9.355, 3.873, 19.954], [0.319, 2.571, 20.601], [4.448, 0.742, 19.812], [4.007, 4.379, 20.079], [7.994, 7.646, 23.303], [7.697, 8.848, 19.874], [9.142, 2.694, 24.262], [2.59, 8.698, 14.914], [1.468, 2.77, 24.314], [1.57, 6.195, 24.193], [1.123, 0.778, 22.774], [5.004, 9.524, 20.789], [8.089, 6.915, 19.767], [10.296, 8.233, 13.487], [4.609, 6.288, 20.392], [10.23, 9.874, 22.18], [3.873, 7.814, 22.23], [7.854, 8.275, 15.38], [6.564, 2.904, 18.638], [6.157, 0.081, 24.52], [6.176, 7.414, 16.032], [10.035, 2.823, 16.223], [7.339, 1.919, 16.806], [1.035, 1.129, 17.716], [5.364, 0.706, 16.662], [1.341, 1.117, 19.664], [1.573, 6.056, 16.846], [7.905, 4.337, 23.627], [8.413, 2.176, 19.28], [6.436, 0.962, 22.215], [1.757, 6.981, 20.804], [4.912, 4.523, 18.122], [6.667, 2.776, 24.11], [9.298, 6.07, 23.639], [3.823, 0.964, 22.266], [4.024, 6.052, 24.151], [3.293, 8.735, 16.856], [2.698, 1.16, 23.913], [10.423, 4.609, 18.313], [1.779, 1.779, 16.031], [3.407, 5.093, 17.097], [0.464, 4.694, 14.494], [3.561, 5.685, 12.788], [1.694, 2.483, 14.212], [8.844, 10.144, 17.318], [0.22, 4.761, 16.37], [2.558, 10.108, 20.228], [8.987, 1.247, 16.153], [4.77, 2.114, 17.822], [0.246, 8.562, 16.005], [5.587, 1.519, 14.857], [9.033, 6.906, 11.566], [7.587, 4.688, 19.254], [4.401, 0.09, 12.217], [9.381, 6.066, 16.193], [8.557, 2.005, 13.313], [3.242, 0.661, 16.001], [0.408, 0.478, 15.256], [1.017, 9.406, 14.322], [9.147, 7.904, 16.694], [2.068, 3.549, 16.734], [8.44, 0.986, 14.458], [6.404, 0.67, 18.875], [5.424, 2.758, 20.348]]}, "structure_after_r2SCAN": {"cell_angstrom": [10.5, 10.5, 30.0], "elements": "O O O Si O O O Si Si Si O O O O Si O O O O O O O O O O Si Si O O O Si Si O Si O O Si O O O Si Si Si O Si O O Si O O O O O O O O Si O Si O O Si Si O Si O Si Si O Si O O O Hf O O Hf O O Hf O O O Hf O O Hf Hf Hf O O Hf Hf O O O Hf Hf O O O O O O O Hf O Hf Hf Hf O O O O O O O Hf O O Hf O O Hf O Hf O O O Hf Hf O Hf O O O O O O O O Hf Hf O Ta Ta O O O O Ta O Ta O O O O O Be O Be O O Ta Ta O O O O", "tags": "1001110110101101100000101001101011100010000010100111001000101100001101112212211111121222211122112122221221111212122211112211211111112121122221211111111111111111111111111", "positions_angstrom": [[8.053, 9.238, 12.357], [8.244, 7.063, 5.48], [1.873, 1.411, 7.299], [2.69, 5.106, 11.582], [3.731, 5.024, 15.329], [2.344, 6.241, 10.478], [1.326, 9.439, 7.569], [7.665, 6.233, 11.186], [9.774, 2.494, 9.954], [7.905, 9.722, 8.776], [7.006, 2.41, 12.732], [9.821, 8.393, 6.758], [6.504, 7.315, 11.51], [8.321, 2.176, 10.637], [4.308, 3.884, 6.689], [0.348, 1.446, 10.724], [5.912, 3.137, 10.276], [9.495, 9.501, 9.105], [7.973, 9.884, 5.565], [5.726, 4.216, 5.965], [7.394, 2.097, 5.833], [3.8, 10.243, 7.794], [4.016, 10.415, 18.253], [7.485, 3.846, 7.882], [7.515, 6.005, 9.587], [7.238, 3.66, 6.269], [0.405, 1.994, 7.049], [1.352, 4.383, 12.126], [7.505, 4.708, 11.74], [1.698, 5.361, 8.036], [4.567, 5.426, 13.993], [2.68, 9.256, 8.416], [3.544, 3.986, 10.796], [1.036, 10.456, 11.067], [9.724, 3.049, 13.043], [7.784, 0.582, 7.895], [1.443, 4.853, 6.505], [3.001, 4.612, 5.994], [4.048, 7.285, 16.846], [8.394, 4.509, 5.49], [8.338, 4.94, 8.74], [3.43, 1.327, 7.689], [1.965, 6.646, 8.975], [0.536, 7.417, 9.032], [6.676, 8.945, 11.533], [4.382, 4.26, 8.293], [9.448, 4.143, 9.717], [0.031, 8.687, 8.161], [7.431, 8.528, 7.737], [2.17, 9.904, 9.948], [1.56, 10.489, 12.64], [5.344, 9.572, 12.127], [0.649, 3.451, 6.412], [0.347, 5.81, 5.702], [6.96, 9.617, 10.06], [4.195, 2.248, 6.602], [9.213, 5.822, 6.017], [9.158, 5.789, 7.644], [5.47, 2.465, 13.52], [9.852, 1.128, 6.169], [5.591, 6.574, 14.476], [0.6, 3.784, 13.444], [8.248, 0.815, 6.341], [3.086, 7.684, 8.356], [8.273, 8.459, 6.322], [10.147, 2.132, 8.444], [9.46, 8.438, 12.168], [4.421, 3.326, 9.642], [3.798, 1.894, 9.161], [7.185, 3.18, 11.258], [10.452, 9.255, 11.204], [5.288, 4.058, 13.522], [8.936, 1.58, 22.266], [5.013, 10.417, 22.966], [7.156, 7.594, 17.695], [3.739, 3.274, 24.164], [5.212, 6.737, 22.654], [5.108, 9.543, 16.148], [9.254, 8.487, 21.823], [0.79, 6.896, 19.059], [2.363, 5.506, 18.94], [9.612, 8.005, 18.541], [9.731, 6.337, 20.482], [2.632, 8.3, 23.91], [2.222, 8.375, 18.488], [0.844, 4.95, 22.471], [5.106, 3.204, 22.624], [7.566, 1.537, 23.802], [0.175, 6.946, 22.454], [9.997, 10.838, 20.21], [2.776, 2.741, 19.817], [8.137, 0.497, 19.305], [2.392, 4.953, 23.773], [3.193, 10.255, 24.359], [8.722, 4.348, 21.959], [6.993, 7.307, 21.595], [10.274, 3.148, 22.73], [3.294, 8.691, 20.292], [5.812, 8.686, 23.455], [6.661, 6.525, 24.151], [3.598, 4.857, 22.128], [6.127, 4.923, 22.247], [4.48, 1.693, 12.52], [8.526, 10.058, 23.764], [0.938, 8.895, 23.001], [9.176, 4.353, 19.967], [0.139, 3.072, 20.63], [4.245, 1.238, 19.86], [3.836, 4.902, 20.1], [7.787, 8.159, 23.325], [7.491, 9.307, 19.845], [8.935, 3.207, 24.283], [2.487, 9.056, 14.957], [1.261, 3.283, 24.336], [1.363, 6.708, 24.215], [0.916, 1.291, 22.795], [4.807, 10.031, 20.834], [7.907, 7.373, 19.798], [10.286, 8.43, 13.559], [4.423, 6.803, 20.401], [10.024, 10.387, 22.202], [3.666, 8.327, 22.252], [7.684, 8.669, 15.378], [6.377, 3.399, 18.665], [5.95, 0.594, 24.541], [6.022, 7.797, 16.031], [9.884, 3.265, 16.204], [7.225, 2.366, 16.853], [0.733, 1.593, 17.732], [5.288, 1.087, 16.795], [1.135, 1.609, 19.679], [1.456, 6.46, 16.801], [7.698, 4.851, 23.649], [8.239, 2.662, 19.285], [6.229, 1.476, 22.237], [1.566, 7.48, 20.812], [4.76, 4.975, 18.167], [6.46, 3.29, 24.132], [9.091, 6.583, 23.661], [3.616, 1.478, 22.288], [3.817, 6.565, 24.173], [3.178, 9.184, 16.891], [2.492, 1.673, 23.934], [10.254, 5.07, 18.311], [1.659, 2.149, 16.088], [3.256, 5.505, 17.086], [0.342, 5.032, 14.467], [3.545, 5.801, 12.778], [1.64, 2.827, 14.277], [8.648, 10.541, 17.378], [0.091, 5.169, 16.359], [2.347, 10.601, 20.229], [8.88, 1.66, 16.265], [4.603, 2.561, 17.815], [0.075, 8.965, 16.049], [5.508, 1.78, 14.937], [9.072, 6.936, 11.636], [7.401, 5.18, 19.29], [4.578, 0.27, 12.302], [9.24, 6.475, 16.173], [8.512, 2.244, 13.404], [3.084, 0.982, 16.14], [0.337, 0.848, 15.277], [0.909, 9.732, 14.372], [8.973, 8.298, 16.701], [1.904, 3.955, 16.757], [8.353, 1.289, 14.586], [6.224, 1.165, 18.915], [5.227, 3.25, 20.367]]}, "run_times": ["melt and quench of 2 cells with the learned potential PET-MAD, 64 runs (169 atoms): 2,091 to 5,476 s each on 4 vCPUs (AMD EPYC, Intel Xeon).", "r²SCAN relaxation, 128 runs (169 atoms): 141 to 1,250 s each on 16 vCPUs (AMD EPYC, Intel Xeon).", "HSE06 single point, 4 runs (169 atoms): 439 to 1,078 s each on 16 vCPUs (AMD EPYC, Intel Xeon)."]}